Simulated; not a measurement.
{"formula": "Ce3Ni2Si8", "space_group": "Cmmm", "property": "Bader charges", "method": {"name": "r²SCAN, with Bader's analysis of the density", "program": "our DFT code", "known_error": "In our tests on over 100 crystals, our DFT code's and VASP's mean charges of an element differed by 0.01 e in the median, and by about 0.3 e at most, in perchlorates, where our DFT code's match a calculation with all the electrons."}, "notes": ["Sites are numbered by element in the order of the structure's list, and are given only where an element's atoms differ by 0.05 e or more.", "A Bader charge is not an oxidation state: in a salt it's usually smaller, and in an alloy it also counts how the atoms share the space.", "Our own script averages the atoms' charges, and gives any maximum of the density on a bond between two like atoms of a non-metal or metalloid to those atoms.", "Electrons between the atoms, as in an electride, count as an atom's unless the density has a maximum there.", "The remaining notes are on the crystal's structure and ground state.", "r²SCAN leaves the 4f electron of trivalent Ce at the Fermi level, which can make an insulator a metal. A partly filled 4f shell has several states in r²SCAN, and a calculation can end in one that is up to 0.1 eV per atom above the lowest.", "r²SCAN can give a metal moments that are too large, or that the real one lacks, and can choose the wrong order."], "structure": {"cell": {"a": 4.16, "b": 25.699, "c": 4.246}, "sites": [["Ce", "2a", 0, 0, 0], ["Ce", "4j", 0, 0.3134, 0.5], ["Ni", "4i", 0, 0.1321, 0], ["Si", "4i", 0, 0.2237, 0], ["Si", "4i", 0, 0.4053, 0], ["Si", "4j", 0, 0.0957, 0.5], ["Si", "4j", 0, 0.4539, 0.5]], "relaxed_in": "r²SCAN", "starting_structure": "a measured one from the Crystallography Open Database"}, "values": {"mean_charges_e": {"Ce": 1.46, "Ni": -0.76, "Si": -0.36}, "charges_of_unlike_sites_e": {"Si1": -0.77, "Si2": -0.03, "Si3": -0.04, "Si4": -0.59}, "mean_basin_volumes_Å3": {"Ce": 19.9, "Ni": 14.6, "Si": 17.2}}, "ground_state": {"method": "r²SCAN", "program": "our DFT code", "energy_above_hull_meV_per_atom": 55, "magnetic_order": "antiferromagnetic"}, "run_times": {"this_property": ["Our DFT code, r²SCAN single point with Bader charges (26 atoms, 240 k-points, spin-polarised): 23 min on 16 vCPUs (AMD EPYC)."]}}